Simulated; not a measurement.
{"material": "amorphous SiO₂/largely crystalline HfO₂ with an oxide layer of 50% La and 50% Ra", "family": "dipole layers between amorphous silica and largely crystalline hafnia", "design": {"dopant": "La", "codopant": "Ra", "share": 50}, "added_cations_1e14_per_cm2": {"La": 3.63, "Ra": 3.63}, "method": "Learned potentials made this structure. NEP89 quenched the two films, and PET-MAD relaxed them, and then, with every mass set to 25 u, melted the middle of the stack at 5000 K, held it at 3200 K for 4.5 ps, cooled it to 1400 K in 9 ps and then to 100 K, and relaxed it. r²SCAN at 500 eV (PAW, Γ point, dipole correction) then relaxed it for up to 12 steps, towards 0.12 eV/Å. Atoms tagged 0 stayed where the potentials put them, and those tagged 2 moved as one body. The undoped stacks' and crystalline oxides' values were calculated beforehand in the DFT code, with the same PAW files. A threshold shift is the vacuum step of a blank, which is the same stack with a layer of HfO₂, less this stack's.", "check_against_measurements": "This method missed its check: for six elements, differences between mean shifts were 0.32 V off, where 0.25 was allowed and predicting no change gives 0.44. That supports a large change's direction, and not its size. The other quantities are unchecked. No measured shift was compared for Ra.", "limits": "There is no silicon channel, gate metal or fixed charge, and the layer was put at the interface by hand. The potentials have no explicit long-range electrostatics. PET-MAD's energies favour large dipoles more than r²SCAN's do, so it probably exaggerates differences between layers. The slab's free faces can set its gap. The melt's height is fixed by an assumed volume for each oxide, which the added thickness mostly repeats.", "note": "This is one small glass. Its step scatters from glass to glass by 0.6 to 1.2 V, depending on the layer, so only the mean of many is a prediction. A state's shares are as the DFT code divides it among the atoms, and another division would give other shares.", "zero_of_the_shifts": "The blank only adds HfO₂ to HfO₂, which should shift nothing, yet its vacuum step lies 0.26 ± 0.05 V from that of the stack with no layer, for an unknown cause. So the zero of these shifts is unsure by about that much, and those from the blank were mostly more negative than the measured ones.", "threshold_shift_of_all_cells_V": {"mean": -1.103, "standard_error": 0.084, "cells": 127, "mean_from_the_stack_with_no_layer": -0.842}, "r2SCAN": {"vacuum_step_hafnia_less_silica_eV": -0.641, "slab_gap_eV": 4.009, "highest_filled_state_shares": {"O": 0.84, "Si": 0.0, "Hf": 0.01, "Ra": 0.05, "La": 0.1}, "lowest_empty_state_shares": {"O": 0.61, "Si": 0.3, "Hf": 0.01, "Ra": 0.03, "La": 0.04}, "threshold_shift_V": -0.918, "largest_force_left_eV_per_angstrom": 0.108, "dopants": {"La": {"effective_coordination_number": 5.39, "oxygen_bond_angstrom": 2.413, "share_of_its_oxygens_on_Si": 0.42, "share_of_its_oxygens_on_Hf": 0.53}, "Ra": {"effective_coordination_number": 5.48, "oxygen_bond_angstrom": 2.787, "share_of_its_oxygens_on_Si": 0.22, "share_of_its_oxygens_on_Hf": 0.78}}, "Si_O_Si_bridges": 44, "oxygens_on_one_Si": 8, "O_O_bonds": 0}, "structure_from_the_learned_potentials": {"cell_angstrom": [10.5, 10.5, 30.0], "elements": "O O Si O O O O Si Si O O Si O O O Si O O Si Si Si O O Si O O O Si O O Si Si O O O O O Si Si O O O Si Si O O Si O O Si O O O O O O O O O Si O Si Si O O O O Si Si O O Si O Hf O Hf O Hf Hf O O Hf Hf O O O O Hf O O O O O O O Hf O Hf O Hf O Hf O O Hf O O Hf O O O Hf O Hf O O O O O Hf O O O Hf O O O O Hf Hf O Hf Hf Hf O O O Hf O O O O O Hf Ra Ra O O La O La O O O O La O Ra O La O Ra", "tags": "011101000101001110010010000011001100010010101110111010100001101011110111112211121121222211222112111112122111222222221111121112121221121222211222111111111111111111", "positions_angstrom": [[2.293, 9.936, 7.214], [7.812, 0.618, 10.045], [5.195, 7.706, 11.952], [2.165, 4.13, 12.83], [10.026, 10.475, 7.419], [9.175, 5.416, 11.375], [7.614, 9.796, 6.111], [3.198, 8.731, 6.62], [0.568, 2.601, 8.687], [3.028, 0.663, 11.877], [9.346, 1.275, 5.322], [2.897, 9.586, 12.333], [1.461, 1.271, 8.695], [9.196, 4.045, 5.454], [5.148, 2.126, 12.465], [5.812, 5.678, 9.78], [6.281, 8.105, 13.154], [6.15, 9.936, 8.266], [1.002, 10.329, 8.114], [7.923, 4.365, 11.454], [3.392, 6.002, 7.496], [3.493, 7.612, 7.773], [7.062, 4.619, 12.759], [0.441, 7.893, 5.82], [5.853, 1.203, 6.304], [0.282, 7.858, 7.461], [1.754, 5.787, 7.563], [6.083, 5.442, 6.762], [5.884, 7.07, 10.642], [5.224, 0.335, 10.523], [0.398, 6.431, 8.272], [9.341, 2.633, 6.243], [6.976, 4.604, 10.14], [3.73, 2.541, 10.248], [2.081, 8.043, 5.548], [0.166, 2.857, 7.145], [4.703, 9.292, 6.138], [3.242, 3.977, 9.752], [6.062, 10.117, 6.65], [10.09, 9.16, 5.238], [0.059, 4.86, 14.468], [6.029, 2.026, 8.765], [1.378, 5.314, 13.645], [9.2, 10.286, 6.014], [0.739, 9.473, 9.486], [1.633, 3.724, 9.4], [0.143, 9.465, 10.986], [9.614, 5.577, 7.676], [9.959, 0.422, 11.358], [4.351, 1.453, 11.287], [9.755, 2.424, 9.57], [6.267, 6.156, 8.205], [4.442, 6.682, 13.013], [4.55, 5.86, 6.295], [1.378, 9.233, 11.998], [10.116, 6.56, 5.308], [7.469, 5.895, 5.988], [5.995, 3.833, 6.766], [8.076, 2.392, 7.223], [6.336, 0.569, 9.404], [4.033, 8.742, 11.547], [9.087, 5.544, 6.099], [8.977, 1.542, 10.672], [3.85, 4.76, 8.466], [9.718, 8.137, 11.261], [0.866, 6.422, 12.504], [4.383, 4.998, 10.622], [10.292, 6.59, 11.308], [6.465, 2.39, 7.248], [8.417, 2.767, 11.608], [0.531, 6.452, 9.852], [5.5, 7.133, 14.273], [6.354, 9.922, 21.133], [3.542, 9.493, 15.846], [4.639, 0.603, 22.752], [8.131, 1.865, 24.331], [3.777, 3.084, 14.928], [2.842, 3.325, 19.325], [4.166, 1.97, 16.622], [6.377, 3.016, 24.76], [3.145, 7.124, 20.392], [2.718, 8.721, 19.242], [9.878, 4.451, 23.229], [6.193, 6.948, 19.884], [4.639, 5.853, 22.747], [9.884, 0.574, 24.705], [1.128, 0.608, 22.748], [4.633, 7.112, 24.328], [2.507, 0.75, 16.025], [9.402, 3.21, 17.316], [9.887, 8.266, 24.758], [8.135, 8.581, 22.945], [4.636, 8.58, 22.94], [8.772, 7.772, 20.284], [8.315, 5.114, 18.902], [4.632, 1.865, 24.331], [4.455, 9.678, 19.059], [4.726, 5.865, 20.606], [4.334, 1.922, 18.718], [7.934, 0.715, 20.678], [0.945, 2.321, 19.401], [1.129, 1.866, 24.33], [2.795, 9.87, 21.078], [1.128, 3.332, 22.938], [1.131, 7.116, 24.325], [2.707, 8.277, 17.238], [2.741, 3.386, 17.299], [1.284, 5.998, 20.637], [6.388, 0.575, 24.703], [4.631, 3.327, 22.936], [2.881, 5.823, 24.69], [9.884, 9.703, 23.232], [8.127, 5.858, 22.748], [2.88, 4.446, 23.226], [8.129, 3.332, 22.94], [1.123, 5.856, 22.745], [8.301, 10.375, 18.902], [2.843, 4.645, 21.069], [6.245, 1.842, 20.49], [9.848, 8.986, 19.245], [5.061, 0.137, 16.357], [2.882, 8.263, 24.756], [3.014, 1.902, 20.845], [4.66, 0.61, 20.511], [5.692, 3.335, 16.717], [6.382, 5.823, 24.704], [8.729, 2.464, 20.06], [6.382, 8.265, 24.762], [1.294, 0.799, 20.7], [6.387, 9.698, 23.234], [8.139, 0.608, 22.75], [9.903, 3.73, 19.122], [7.959, 6.055, 20.611], [6.38, 4.45, 23.231], [9.938, 5.007, 21.003], [9.879, 3.017, 24.758], [2.882, 0.574, 24.698], [8.133, 7.113, 24.332], [2.88, 3.015, 24.756], [9.547, 8.564, 17.349], [9.926, 10.277, 21.046], [1.134, 8.583, 22.934], [9.878, 5.824, 24.7], [2.885, 9.699, 23.231], [6.61, 8.671, 17.792], [0.416, 6.456, 16.693], [10.361, 1.716, 14.526], [4.436, 4.751, 18.952], [1.86, 1.978, 13.86], [3.06, 9.537, 13.919], [6.57, 3.368, 18.83], [2.398, 5.908, 14.807], [0.858, 7.565, 19.457], [4.94, 7.982, 15.512], [5.896, 5.728, 14.941], [4.017, 5.149, 16.437], [6.386, 4.671, 21.103], [8.425, 3.451, 14.762], [1.194, 10.107, 19.039], [4.708, 4.246, 13.104], [1.225, 4.874, 18.975], [10.421, 0.82, 16.865]]}, "structure_after_r2SCAN": {"cell_angstrom": [10.5, 10.5, 30.0], "elements": "O O Si O O O O Si Si O O Si O O O Si O O Si Si Si O O Si O O O Si O O Si Si O O O O O Si Si O O O Si Si O O Si O O Si O O O O O O O O O Si O Si Si O O O O Si Si O O Si O Hf O Hf O Hf Hf O O Hf Hf O O O O Hf O O O O O O O Hf O Hf O Hf O Hf O O Hf O O Hf O O O Hf O Hf O O O O O Hf O O O Hf O O O O Hf Hf O Hf Hf Hf O O O Hf O O O O O Hf Ra Ra O O La O La O O O O La O Ra O La O Ra", "tags": "011101000101001110010010000011001100010010101110111010100001101011110111112211121121222211222112111112122111222222221111121112121221121222211222111111111111111111", "positions_angstrom": [[2.293, 9.936, 7.214], [7.778, 0.636, 10.067], [5.043, 7.656, 12.009], [1.95, 4.114, 13.018], [10.026, 10.475, 7.419], [9.056, 5.462, 11.374], [7.614, 9.796, 6.111], [3.198, 8.731, 6.62], [0.568, 2.601, 8.687], [2.965, 0.679, 11.888], [9.346, 1.275, 5.322], [2.822, 9.63, 12.413], [1.461, 1.271, 8.695], [9.196, 4.045, 5.454], [5.058, 2.168, 12.436], [5.739, 5.659, 9.795], [6.11, 8.018, 13.232], [6.15, 9.936, 8.266], [1.002, 10.329, 8.114], [7.825, 4.382, 11.497], [3.392, 6.002, 7.496], [3.493, 7.612, 7.773], [6.919, 4.624, 12.77], [0.441, 7.893, 5.82], [5.853, 1.203, 6.304], [0.282, 7.858, 7.461], [1.754, 5.787, 7.563], [6.083, 5.442, 6.762], [5.724, 7.044, 10.672], [5.176, 0.334, 10.518], [0.398, 6.431, 8.272], [9.341, 2.633, 6.243], [6.908, 4.602, 10.146], [3.675, 2.483, 10.173], [2.081, 8.043, 5.548], [0.166, 2.857, 7.145], [4.703, 9.292, 6.138], [3.228, 3.952, 9.747], [6.062, 10.117, 6.65], [10.09, 9.16, 5.238], [-0.205, 5.055, 14.547], [6.029, 2.026, 8.765], [1.173, 5.36, 13.763], [9.2, 10.286, 6.014], [0.741, 9.48, 9.489], [1.618, 3.734, 9.384], [0.114, 9.479, 10.986], [9.614, 5.577, 7.676], [9.93, 0.44, 11.341], [4.281, 1.447, 11.278], [9.748, 2.418, 9.558], [6.267, 6.156, 8.205], [4.22, 6.662, 13.048], [4.55, 5.86, 6.295], [1.312, 9.255, 12.041], [10.116, 6.56, 5.308], [7.469, 5.895, 5.988], [5.995, 3.833, 6.766], [8.076, 2.392, 7.223], [6.308, 0.57, 9.42], [3.944, 8.766, 11.627], [9.087, 5.544, 6.099], [8.945, 1.578, 10.681], [3.85, 4.76, 8.466], [9.676, 8.156, 11.228], [0.775, 6.415, 12.513], [4.304, 4.94, 10.653], [10.218, 6.593, 11.314], [6.465, 2.39, 7.248], [8.387, 2.806, 11.601], [0.478, 6.436, 9.853], [5.24, 7.116, 14.353], [6.068, 10.163, 21.397], [3.336, 9.552, 15.991], [4.345, 0.871, 23.013], [7.837, 2.133, 24.592], [3.593, 3.092, 15.101], [2.548, 3.51, 19.539], [3.9, 2.038, 16.856], [6.083, 3.284, 25.021], [2.861, 7.338, 20.631], [2.43, 8.92, 19.449], [9.583, 4.719, 23.49], [5.879, 7.139, 20.127], [4.344, 6.121, 23.008], [9.59, 0.843, 24.966], [0.833, 0.876, 23.009], [4.339, 7.381, 24.59], [2.27, 0.778, 16.184], [9.23, 3.583, 17.517], [9.592, 8.534, 25.019], [7.84, 8.849, 23.206], [4.342, 8.848, 23.201], [8.426, 8.021, 20.519], [8.007, 5.335, 19.175], [4.338, 2.133, 24.592], [4.158, 9.875, 19.335], [4.419, 6.066, 20.848], [4.019, 2.074, 18.954], [7.656, 0.934, 20.91], [0.636, 2.533, 19.664], [0.834, 2.134, 24.591], [2.491, 10.085, 21.336], [0.834, 3.6, 23.2], [0.836, 7.384, 24.586], [2.528, 8.401, 17.462], [2.47, 3.492, 17.49], [1.009, 6.209, 20.872], [6.093, 0.843, 24.964], [4.337, 3.595, 23.198], [2.586, 6.091, 24.952], [9.59, 9.971, 23.493], [7.832, 6.127, 23.009], [2.585, 4.714, 23.487], [7.834, 3.6, 23.202], [0.828, 6.124, 23.006], [8.052, 10.612, 19.141], [2.557, 4.852, 21.325], [5.95, 2.043, 20.698], [9.561, 9.176, 19.46], [4.807, 0.2, 16.56], [2.587, 8.531, 25.018], [2.717, 2.118, 21.08], [4.362, 0.812, 20.749], [5.428, 3.402, 16.96], [6.088, 6.091, 24.965], [8.41, 2.689, 20.261], [6.087, 8.533, 25.023], [1.0, 0.995, 20.939], [6.092, 9.966, 23.495], [7.845, 0.876, 23.011], [9.615, 3.967, 19.374], [7.648, 6.296, 20.863], [6.086, 4.718, 23.492], [9.654, 5.238, 21.269], [9.584, 3.285, 25.019], [2.587, 0.842, 24.96], [7.838, 7.381, 24.594], [2.586, 3.283, 25.017], [9.279, 8.709, 17.6], [9.641, 10.495, 21.318], [0.839, 8.851, 23.196], [9.583, 6.092, 24.962], [2.59, 9.967, 23.492], [6.354, 8.86, 18.1], [0.085, 6.529, 16.877], [10.212, 1.834, 14.666], [4.127, 4.951, 19.171], [1.678, 1.925, 13.995], [2.94, 9.651, 14.006], [6.268, 3.595, 19.078], [2.2, 5.955, 14.921], [0.568, 7.776, 19.729], [4.693, 7.983, 15.585], [5.62, 5.692, 14.993], [3.743, 5.229, 16.572], [6.083, 4.902, 21.376], [8.216, 3.578, 14.927], [0.913, 10.319, 19.262], [4.519, 4.209, 13.224], [0.959, 5.084, 19.215], [10.199, 1.087, 17.122]]}, "run_times": ["melt and quench of 2 cells with the learned potential PET-MAD, 64 runs (162 atoms): 2,928 to 5,736 s each on 4 vCPUs (AMD EPYC, Intel Xeon).", "r²SCAN relaxation, 128 runs (162 atoms): 255 to 2,929 s each on 16 vCPUs (AMD EPYC, Intel Xeon).", "HSE06 single point, 4 runs (162 atoms): 498 to 577 s each on 16 vCPUs (AMD EPYC)."]}